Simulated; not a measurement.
{"formula": "SrLaAuS3", "space_group": "Cmcm", "property": "Mössbauer parameters", "of": {"nucleus": "197Au"}, "method": {"name": "r²SCAN", "program": "dft", "known_error": "Those of linear gold(I) were 11 to 38% too small, and those of square-planar gold(III) up to 1.9 mm/s off, most of all where the measured one is near zero."}, "notes": ["Spin–orbit coupling is left out, which can move the gradients at and beside Au. In our tests it moved some heavy elements' by next to nothing, and Bi's in Bi₂Se₃ by over half.", "Where the asymmetry is near 1, the signs and Vzz's axis say little.", "The remaining notes are on the crystal's structure and ground state.", "The gap in r²SCAN is typically 20 to 30% too narrow, by our tests."], "values": {"sites": {"Au": {"isomer_shift_mm_per_s": null, "quadrupole_splitting_mm_per_s": 1.4, "Vzz_1e21_V_per_m2": 11.4, "asymmetry": 0.99}}}, "structure": {"cell": {"a": 4.126, "b": 13.342, "c": 10.78}, "sites": [["Sr", "4c", 0, 0.2474, 0.25], ["La", "4a", 0, 0, 0], ["Au", "4c", 0, 0.5282, 0.25], ["S", "4c", 0, 0.9107, 0.25], ["S", "8f", 0, 0.3559, 0.569]], "relaxed_in": "r²SCAN", "starting_structure": "a calculated one from the Open Quantum Materials Database"}, "ground_state": {"method": "r²SCAN", "program": "dft", "energy_above_hull_meV_per_atom": 77, "magnetic_order": "none"}, "notes_on_the_results": {"notes": ["The parameters are for atoms at rest. Velocities are for the γ ray of 77.3 keV. The splitting has the sign of eQVzz, for the ground level's tabulated quadrupole moment Q of +547 mb (Stone, IAEA, INDC(NDS)-0833, 2021).", "At Au the isomer shift comes out as −1.13 mm/s.", "At Au the asymmetry is so near 1 that the quadrupole splitting and Vzz have no sign.", "By Löwdin's projections in the DFT code, Au's d orbitals hold 9.68 electrons, and dxy + dx²−y² − (dxz + dyz)/2 − dz² is −0.02, with z along the axis of Vzz. These counts move charge from anions to cations, so they compare only between sites with like neighbours, and to about 0.03 electron. A positive imbalance makes Vzz more positive, but uneven p orbitals, which aren't counted, often outweigh it.", "The isomer shift is against a source in Pt, from the density at the nucleus by a straight line that is fitted to the measured shifts of 12 sites. It misses those by nearly a fifth of their range, so the shift isn't given as a value."]}, "run_times": {"this_property": ["r²SCAN single point with electric field gradients (12 atoms, 144 k-points): 17 s on 4 vCPUs (Intel Xeon).", "r²SCAN single point (12 atoms, 144 k-points): 20 s on 4 vCPUs (AMD EPYC).", "Together these used 2.5 vCPU-minutes."]}}